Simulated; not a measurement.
{"material": "amorphous SiO₂/largely crystalline HfO₂ with an oxide layer of 75% Al and 25% P", "family": "dipole layers between amorphous silica and largely crystalline hafnia", "design": {"dopant": "Al", "codopant": "P", "share": 25}, "added_cations_1e14_per_cm2": {"Al": 5.44, "P": 1.81}, "method": "Learned potentials made this structure. NEP89 quenched the two films, and PET-MAD relaxed them, and then, with every mass set to 25 u, melted the middle of the stack at 5000 K, held it at 3200 K for 4.5 ps, cooled it to 1400 K in 9 ps and then to 100 K, and relaxed it. r²SCAN at 500 eV (PAW, Γ point, dipole correction) then relaxed it for up to 12 steps, towards 0.12 eV/Å. Atoms tagged 0 stayed where the potentials put them, and those tagged 2 moved as one body. The undoped stacks' and crystalline oxides' values were calculated beforehand in the DFT code, with the same PAW files. A threshold shift is the vacuum step of a blank, which is the same stack with a layer of HfO₂, less this stack's. In trials with P alone, no chain of bonds joined the silica to the hafnia in 3 of 16 cells. The shift of such a cell is that of two separate faces with the oxide between them, and not of a bonded gate stack.", "check_against_measurements": "This method missed its check: for six elements, differences between mean shifts were 0.32 V off, where 0.25 was allowed and predicting no change gives 0.44. That supports a large change's direction, and not its size. The other quantities are unchecked. Measured with Al alone, in other stacks: +40 mV for each 10¹⁴/cm² (Suarez-Segovia et al., IEEE Electron Device Letters), and +0.12 V for 0.56 nm of its oxide (Zheng et al., IEEE Transactions on Electron Devices, 2022). No measured shift was compared for P.", "limits": "There is no silicon channel, gate metal or fixed charge, and the layer was put at the interface by hand. The potentials have no explicit long-range electrostatics. PET-MAD's energies favour large dipoles more than r²SCAN's do, so it probably exaggerates differences between layers. The slab's free faces can set its gap. The melt's height is fixed by an assumed volume for each oxide, which the added thickness mostly repeats.", "note": "This is one small glass. Its step scatters from glass to glass by 0.6 to 1.2 V, depending on the layer, so only the mean of many is a prediction. A state's shares are as the DFT code divides it among the atoms, and another division would give other shares.", "zero_of_the_shifts": "The blank only adds HfO₂ to HfO₂, which should shift nothing, yet its vacuum step lies 0.26 ± 0.05 V from that of the stack with no layer, for an unknown cause. So the zero of these shifts is unsure by about that much, and those from the blank were mostly more negative than the measured ones.", "threshold_shift_of_all_cells_V": {"mean": 0.041, "standard_error": 0.094, "cells": 127, "mean_from_the_stack_with_no_layer": 0.302}, "r2SCAN": {"vacuum_step_hafnia_less_silica_eV": -3.599, "slab_gap_eV": 2.526, "highest_filled_state_shares": {"Si": 0.02, "O": 0.96, "Hf": 0.0, "Al": 0.02, "P": 0.0}, "lowest_empty_state_shares": {"Si": 0.0, "O": 0.39, "Hf": 0.61, "Al": 0.0, "P": 0.0}, "threshold_shift_V": 1.972, "largest_force_left_eV_per_angstrom": 0.063, "dopants": {"Al": {"effective_coordination_number": 3.76, "oxygen_bond_angstrom": 1.775, "share_of_its_oxygens_on_Si": 0.39, "share_of_its_oxygens_on_Hf": 0.44}, "P": {"effective_coordination_number": 3.95, "oxygen_bond_angstrom": 1.545, "share_of_its_oxygens_on_Si": 0.12, "share_of_its_oxygens_on_Hf": 0.62}}, "Si_O_Si_bridges": 42, "oxygens_on_one_Si": 12, "O_O_bonds": 0}, "structure_from_the_learned_potentials": {"cell_angstrom": [10.5, 10.5, 29.0], "elements": "Si Si O O Si O O Si O Si Si Si O O O O Si Si O O O O Si O O O O O Si O Si O O O O O Si O Si O Si O O O O O O O O O Si O Si Si Si Si O Si O O O O O Si Si O O O O O O Si O O O O O O Hf O O O O O Hf O O Hf O Hf O O Hf O O O Hf Hf O Hf Hf O O Hf O O O O Hf Hf O Hf Hf Hf O O O O Hf O O O O O O O Hf O Hf Hf O O Hf O O O O Hf Hf Hf O Hf O O O Al O O O O O Al Al P O Al Al P O O O O O Al O O", "tags": "1001111011100101110100101010010110101001110001111110100011100001001110101122122121122222211111211212222112122221212111122211111121222121212111221111111111111111111111", "positions_angstrom": [[7.467, 2.458, 15.288], [10.06, 7.42, 6.337], [2.42, 7.739, 7.475], [3.874, 8.008, 9.706], [0.452, 10.479, 15.253], [0.752, 3.237, 9.686], [6.478, 4.381, 10.676], [6.4, 3.985, 6.883], [6.259, 0.388, 10.975], [3.555, 2.6, 12.767], [9.335, 1.294, 12.932], [7.18, 6.887, 6.03], [9.618, 8.591, 7.389], [4.15, 1.164, 12.289], [2.889, 2.609, 8.399], [1.025, 9.016, 9.808], [1.002, 2.37, 11.062], [7.69, 3.899, 9.688], [6.654, 5.325, 5.941], [8.76, 5.61, 12.603], [2.307, 5.9, 5.68], [6.117, 7.909, 5.3], [5.008, 4.761, 11.228], [0.992, 3.598, 6.873], [4.039, 4.323, 10.027], [8.722, 7.001, 5.471], [0.24, 6.567, 10.814], [6.251, 1.048, 8.447], [8.091, 9.01, 7.753], [4.611, 3.823, 12.491], [3.432, 8.661, 8.325], [1.564, 0.879, 10.652], [0.012, 0.713, 13.92], [0.709, 1.144, 8.321], [8.21, 2.04, 13.903], [4.889, 4.062, 7.453], [9.164, 6.165, 11.111], [2.571, 5.163, 8.154], [4.986, 8.916, 5.925], [2.426, 7.664, 11.756], [1.477, 0.011, 9.276], [0.088, 8.736, 12.281], [0.806, 8.001, 5.433], [0.138, 6.085, 7.098], [6.625, 2.439, 6.302], [6.042, 10.453, 13.652], [7.918, 2.254, 9.893], [8.366, 7.583, 10.967], [10.131, 2.314, 11.942], [8.884, 4.91, 10.089], [3.965, 7.739, 11.286], [2.778, 10.134, 8.318], [0.945, 8.007, 11.158], [1.266, 2.675, 8.208], [3.678, 4.028, 8.519], [6.469, 0.862, 6.822], [4.781, 6.345, 11.546], [5.294, 0.007, 12.221], [7.146, 1.014, 16.17], [7.447, 4.266, 8.082], [7.717, 10.283, 6.766], [4.834, 8.659, 7.531], [3.55, 8.438, 5.238], [7.206, 0.745, 9.717], [1.484, 5.181, 6.928], [7.299, 7.582, 7.516], [2.18, 2.968, 12.002], [8.005, 9.853, 9.214], [8.654, 0.12, 12.087], [5.354, 0.035, 5.897], [4.69, 9.008, 11.988], [2.321, 7.546, 5.86], [2.059, 9.875, 15.144], [5.2, 0.878, 19.928], [3.734, 4.35, 23.71], [6.179, 7.844, 23.758], [7.945, 0.842, 20.091], [6.498, 6.092, 21.946], [7.615, 0.844, 22.226], [5.34, 6.819, 17.259], [3.778, 6.089, 21.75], [10.393, 1.263, 19.435], [2.649, 7.916, 19.877], [9.032, 9.592, 21.749], [7.616, 4.343, 22.232], [8.986, 7.844, 23.707], [3.732, 0.845, 23.701], [2.367, 7.841, 22.228], [6.174, 0.839, 23.751], [4.141, 2.894, 16.067], [5.162, 2.244, 17.816], [0.432, 9.606, 18.354], [1.242, 7.814, 18.307], [7.723, 5.812, 18.06], [8.98, 0.846, 23.703], [6.172, 6.365, 14.345], [6.586, 7.962, 18.3], [10.28, 6.092, 23.335], [10.453, 7.787, 20.005], [2.367, 4.343, 22.232], [5.032, 9.59, 23.33], [6.497, 2.594, 21.944], [1.252, 9.592, 21.948], [6.648, 0.881, 18.41], [2.711, 2.464, 17.845], [6.178, 4.339, 23.762], [5.465, 9.668, 18.111], [9.026, 2.597, 21.75], [5.029, 6.09, 23.338], [2.364, 0.844, 22.23], [3.777, 2.6, 21.751], [9.21, 6.182, 19.623], [7.619, 7.842, 22.232], [3.95, 2.576, 19.491], [1.248, 6.091, 21.941], [0.614, 1.079, 16.422], [9.941, 4.34, 18.797], [7.838, 4.479, 20.221], [9.107, 2.747, 19.685], [8.984, 4.35, 23.708], [3.78, 9.59, 21.745], [1.247, 2.592, 21.94], [2.67, 0.73, 19.926], [5.164, 7.735, 19.768], [2.851, 4.281, 20.193], [0.897, 4.787, 16.343], [1.402, 0.937, 18.194], [7.886, 7.79, 20.004], [10.279, 9.591, 23.337], [3.872, 5.997, 19.638], [0.929, 7.84, 23.758], [0.923, 0.844, 23.759], [5.029, 2.592, 23.337], [5.188, 4.492, 19.228], [0.927, 4.34, 23.758], [7.987, 9.622, 18.201], [3.736, 7.843, 23.7], [4.106, 9.602, 19.629], [10.278, 2.593, 23.335], [9.4, 5.153, 16.673], [7.566, 2.785, 18.405], [9.336, 9.607, 19.641], [6.503, 9.591, 21.938], [9.026, 6.094, 21.749], [1.94, 7.072, 16.328], [7.79, 6.463, 13.733], [2.328, 5.812, 18.258], [3.276, 2.527, 14.375], [6.831, 8.684, 15.914], [5.946, 3.061, 15.265], [9.959, 9.288, 15.669], [8.862, 8.878, 12.08], [8.578, 8.355, 15.274], [3.341, 9.674, 15.969], [4.13, 8.487, 15.448], [6.104, 10.297, 15.335], [6.85, 4.39, 18.729], [2.154, 5.6, 16.686], [4.351, 0.358, 15.86], [8.74, 6.55, 15.401], [10.096, 6.769, 17.817], [8.445, 3.558, 16.004], [3.396, 4.843, 16.201], [5.514, 7.314, 15.584], [8.157, 8.236, 13.591], [2.865, 9.608, 17.504]]}, "structure_after_r2SCAN": {"cell_angstrom": [10.5, 10.5, 29.0], "elements": "Si Si O O Si O O Si O Si Si Si O O O O Si Si O O O O Si O O O O O Si O Si O O O O O Si O Si O Si O O O O O O O O O Si O Si Si Si Si O Si O O O O O Si Si O O O O O O Si O O O O O O Hf O O O O O Hf O O Hf O Hf O O Hf O O O Hf Hf O Hf Hf O O Hf O O O O Hf Hf O Hf Hf Hf O O O O Hf O O O O O O O Hf O Hf Hf O O Hf O O O O Hf Hf Hf O Hf O O O Al O O O O O Al Al P O Al Al P O O O O O Al O O", "tags": "1001111011100101110100101010010110101001110001111110100011100001001110101122122121122222211111211212222112122221212111122211111121222121212111221111111111111111111111", "positions_angstrom": [[7.794, 2.546, 15.093], [10.06, 7.42, 6.337], [2.42, 7.739, 7.475], [3.895, 8.015, 9.706], [0.798, 10.549, 15.006], [0.818, 3.294, 9.665], [6.58, 4.409, 10.66], [6.4, 3.985, 6.883], [6.362, 0.41, 10.954], [3.691, 2.61, 12.7], [9.561, 1.291, 12.754], [7.18, 6.887, 6.03], [9.618, 8.591, 7.389], [4.267, 1.147, 12.3], [2.889, 2.609, 8.399], [1.059, 9.042, 9.852], [1.138, 2.422, 11.002], [7.764, 3.9, 9.65], [6.654, 5.325, 5.941], [8.896, 5.614, 12.506], [2.307, 5.9, 5.68], [6.117, 7.909, 5.3], [5.104, 4.779, 11.178], [0.992, 3.598, 6.873], [4.102, 4.332, 10.014], [8.722, 7.001, 5.471], [0.388, 6.535, 10.766], [6.251, 1.048, 8.447], [8.091, 9.01, 7.753], [4.745, 3.827, 12.447], [3.432, 8.661, 8.325], [1.663, 0.916, 10.625], [0.314, 0.747, 13.676], [0.709, 1.144, 8.321], [8.475, 2.023, 13.744], [4.889, 4.062, 7.453], [9.304, 6.142, 11.005], [2.571, 5.163, 8.154], [4.986, 8.916, 5.925], [2.527, 7.683, 11.794], [1.5, 0.024, 9.269], [0.169, 8.647, 12.302], [0.806, 8.001, 5.433], [0.138, 6.085, 7.098], [6.625, 2.439, 6.302], [6.266, 10.447, 13.572], [7.991, 2.259, 9.848], [8.512, 7.564, 10.838], [10.25, 2.408, 11.832], [8.989, 4.89, 10.009], [4.054, 7.752, 11.275], [2.778, 10.134, 8.318], [1.052, 7.982, 11.155], [1.266, 2.675, 8.208], [3.678, 4.028, 8.519], [6.469, 0.862, 6.822], [4.877, 6.359, 11.533], [5.428, 0.004, 12.194], [7.479, 1.106, 15.994], [7.447, 4.266, 8.082], [7.717, 10.283, 6.766], [4.834, 8.659, 7.531], [3.55, 8.438, 5.238], [7.266, 0.764, 9.669], [1.484, 5.181, 6.928], [7.299, 7.582, 7.516], [2.314, 2.992, 11.957], [8.044, 9.856, 9.21], [8.864, 0.119, 11.933], [5.354, 0.035, 5.897], [4.808, 9.011, 11.973], [2.321, 7.546, 5.86], [2.419, 9.947, 14.898], [5.708, 1.067, 19.691], [4.323, 4.558, 23.416], [6.769, 8.052, 23.464], [8.491, 1.041, 19.813], [7.088, 6.3, 21.652], [8.205, 1.052, 21.932], [5.543, 6.972, 17.296], [4.368, 6.297, 21.456], [10.919, 1.477, 19.146], [3.183, 8.104, 19.562], [9.622, 9.8, 21.455], [8.206, 4.552, 21.938], [9.576, 8.053, 23.413], [4.322, 1.053, 23.407], [2.957, 8.05, 21.934], [6.764, 1.048, 23.457], [4.501, 3.051, 15.835], [5.602, 2.433, 17.578], [0.883, 9.779, 18.092], [1.718, 7.988, 18.013], [8.134, 6.043, 17.796], [9.57, 1.054, 23.408], [6.435, 6.33, 14.396], [7.073, 8.152, 18.09], [10.87, 6.3, 23.041], [10.984, 7.933, 19.708], [2.957, 4.552, 21.938], [5.622, 9.798, 23.036], [7.087, 2.802, 21.65], [1.842, 9.801, 21.654], [7.096, 1.077, 18.172], [3.145, 2.669, 17.584], [6.767, 4.547, 23.468], [5.91, 9.862, 17.815], [9.616, 2.806, 21.456], [5.619, 6.299, 23.044], [2.954, 1.052, 21.936], [4.367, 2.808, 21.457], [9.722, 6.367, 19.298], [8.208, 8.05, 21.938], [4.43, 2.797, 19.221], [1.838, 6.3, 21.647], [1.024, 1.166, 16.159], [10.378, 4.496, 18.415], [8.39, 4.679, 19.93], [9.603, 2.918, 19.386], [9.574, 4.558, 23.414], [4.37, 9.798, 21.451], [1.837, 2.801, 21.646], [3.172, 0.929, 19.65], [5.724, 8.014, 19.611], [3.391, 4.515, 19.89], [1.359, 4.951, 16.026], [1.887, 1.105, 17.898], [8.436, 7.992, 19.724], [10.869, 9.8, 23.043], [4.437, 6.249, 19.234], [1.519, 8.048, 23.464], [1.513, 1.052, 23.465], [5.619, 2.801, 23.043], [5.712, 4.662, 19.001], [1.517, 4.548, 23.464], [8.432, 9.809, 17.966], [4.326, 8.051, 23.406], [4.599, 9.803, 19.352], [10.868, 2.801, 23.041], [9.865, 5.242, 16.366], [8.016, 2.96, 18.163], [9.825, 9.79, 19.349], [7.093, 9.799, 21.644], [9.616, 6.302, 21.455], [2.383, 7.247, 16.031], [7.977, 6.496, 13.635], [2.773, 5.985, 17.966], [3.434, 2.584, 14.316], [7.186, 8.688, 15.856], [6.292, 3.155, 15.022], [10.29, 9.377, 15.459], [8.981, 8.872, 11.926], [8.924, 8.414, 15.056], [3.697, 9.825, 15.736], [4.554, 8.651, 15.29], [6.409, 10.332, 15.247], [7.35, 4.58, 18.465], [2.598, 5.778, 16.392], [4.668, 0.528, 15.678], [9.114, 6.636, 15.177], [10.559, 6.918, 17.507], [8.807, 3.658, 15.766], [3.859, 5.053, 15.916], [5.777, 7.349, 15.556], [8.256, 8.283, 13.459], [3.246, 9.749, 17.268]]}, "run_times": ["melt and quench of 2 cells with the learned potential PET-MAD, 64 runs (166 atoms): 2,057 to 5,194 s each on 4 vCPUs (AMD EPYC, Intel Xeon).", "r²SCAN relaxation, 127 runs (166 atoms): 99 to 726 s each on 16 vCPUs (AMD EPYC, Intel Xeon).", "HSE06 single point, 4 runs (166 atoms): 439 to 823 s each on 16 vCPUs (AMD EPYC, Intel Xeon)."]}